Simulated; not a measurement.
{"formula": "Cs6VCl8", "space_group": "Fm-3m", "property": "electric field gradients and quadrupole couplings", "method": {"name": "r²SCAN+U+rVV10 (U = 1 eV on V)", "program": "dft", "known_error": "In our tests on 74 crystals, none a known magnet or with a U, 83 quadrupole couplings lay typically 10% from the measured ones, but small ones can be far off, and in four salts with nearly degenerate d orbitals Fe's Mössbauer splittings were mostly 1.6 to 3 times too large."}, "notes": ["The gradients are for atoms at rest. Vzz is the tensor's principal value of largest size. A coupling is the size of eQVzz/h, for the isotope's tabulated quadrupole moment Q (Stone, IAEA, INDC(NDS)-0833, 2021). A site's number counts its element's sites in the structure's order.", "The gradients are those of the magnetic state, whose order, uneven filling of the orbitals or slight distortion can give a site a gradient or an asymmetry that the structure's symmetry forbids. Where it makes a site's atoms differ, the largest is given. An NQR line leaves out the hyperfine field of that order, which would split it.", "The remaining notes are on the crystal's structure and ground state.", "In our tests on five chlorides and bromides, the gap in r²SCAN with a U was up to 1.5 eV too narrow.", "r²SCAN+U+rVV10 can choose the wrong magnetic order, or give one to a crystal that really has none."], "caution": "The crystal's structure or ground state is in some doubt; see the notes after the results.", "structure": {"cell": {"a": 13.48}, "sites": [["Cs", "24d", 0, 0.25, 0.25], ["V", "4a", 0, 0, 0], ["Cl", "8c", 0.25, 0.25, 0.25], ["Cl", "24e", 0.1907, 0, 0]], "relaxed_in": "r²SCAN+U+rVV10 (U = 1 eV on V)", "starting_structure": "a guess, made by putting other elements into another crystal's structure, and relaxing or resizing it with learned potentials"}, "values": {"sites": {"Cs": {"Vzz_1e21_V_per_m2": 9.78, "asymmetry": 0.6, "isotope": "133Cs", "quadrupole_coupling_size_MHz": 0.811, "highest_NQR_line_MHz": 0.167}, "V": {"Vzz_1e21_V_per_m2": 0.0}, "Cl1": {"Vzz_1e21_V_per_m2": 0.0}, "Cl2": {"Vzz_1e21_V_per_m2": 5.66, "asymmetry": 0.0, "Vzz_axis": "along ⟨100⟩ (towards a neighbouring V)", "isotope": "35Cl", "quadrupole_coupling_size_MHz": 11.2, "highest_NQR_line_MHz": 5.59}}}, "ground_state": {"method": "r²SCAN+U+rVV10", "program": "dft", "energy_above_hull_meV_per_atom": 86, "magnetic_order": "ferromagnetic", "kind_of_order_is_decided_in_this_method": false}, "notes_on_the_results": {"notes": ["By Löwdin's projections, Cl2's p orbital along the axis of Vzz holds 1.81 electrons, and the two across it 1.86 each on average. These counts move charge from anions to cations, so they compare only between sites with like neighbours, and to about 0.03 electron. In our tests an imbalance of under 0.2 electron followed the gradient poorly.", "The remaining notes are on the crystal's structure and ground state.", "The magnetic order is undecided, since the lowest states are too close to rank with confidence. The spins lie 9.5 Å or more apart and hardly couple, so they would be paramagnetic at all but the lowest temperatures."]}, "run_times": {"this_property": ["r²SCAN+U+rVV10 single point with electric field gradients (15 atoms, 4×4×4 k-mesh, spin-polarised): 68 s on 4 vCPUs (Intel Xeon).", "r²SCAN+U+rVV10 single point (15 atoms, 4×4×4 k-mesh, spin-polarised): 2.8 min on 4 vCPUs (Intel Xeon).", "Together these used 16 vCPU-minutes."]}}